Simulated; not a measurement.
{"formula": "CrTi2O5", "space_group": "P-1", "property": "band gap and magnetic moments under pressure", "method": {"name": "r²SCAN+U (U = 1 eV on Cr and 1.4 eV on Ti), from cells of slightly less and more volume with the shape and atoms relaxed, at 0 K", "program": "dft", "known_error": "In our tests of r²SCAN on nine mostly stiff crystals without moments, the gap's dE/d ln V was on average 1.0 eV from the measured one and its dE/dP 7 meV per GPa, though a soft crystal's error per GPa can be many times that, and those tests say nothing of a magnet's slopes."}, "notes": ["The remaining notes are on the crystal's structure and ground state.", "In our tests on oxides, the gap in r²SCAN with a U missed measured ones by 0.5 eV on average, and was about as often too wide as too narrow.", "r²SCAN+U can choose the wrong magnetic order, or give one to a crystal that really has none.", "With a U, an order of the d orbitals can distort a crystal far more than it really does."], "caution": "The crystal's structure or ground state is in some doubt; see the notes after the results.", "values": {"gap_slope_with_pressure_meV_per_GPa": -12.5, "gap_slope_with_log_volume_eV": 2.54, "least_direct_gap_slope_with_log_volume_eV": 2.38, "log_moment_slope_with_log_volume": 0.28, "hydrostatic_bulk_modulus_GPa": 203}, "structure": {"cell": {"a": 5.026, "b": 5.705, "c": 7.045, "alpha": 70.32, "beta": 89.63, "gamma": 64.13}, "sites": [["Cr", "1a", 0, 0, 0], ["Cr", "1b", 0, 0, 0.5], ["Ti", "2i", 0.3601, 0.2705, 0.2731], ["Ti", "2i", 0.3756, 0.2655, 0.7733], ["O", "2i", 0.0485, 0.6177, 0.1535], ["O", "2i", 0.1922, 0.0079, 0.2482], ["O", "2i", 0.2549, 0.1689, 0.5428], ["O", "2i", 0.3468, 0.6325, 0.656], ["O", "2i", 0.4128, 0.8531, 0.9346]], "relaxed_in": "r²SCAN+U (U = 1 eV on Cr and 1.4 eV on Ti)", "starting_structure": "a calculated one from the Materials Project"}, "ground_state": {"method": "r²SCAN+U", "program": "dft", "energy_above_hull_meV_per_atom": 0, "band_gap_eV": 0.85, "magnetic_order": "antiferromagnetic", "kind_of_order_is_decided_in_this_method": false}, "notes_on_the_results": {"notes": ["With 2% less and more volume (steps of 0.02 in ln V), and the shape and atoms relaxed, in the same magnetic order, the pressure changes by +4.23 and −3.88 GPa, which is a bulk modulus of 203 GPa. Each 1% of volume changes a by 0.34%, b by 0.32% and c by 0.37%, and the angles too.", "The r²SCAN+U gap changes by −52 meV when squeezed and by +50 meV when stretched, so dE/d ln V is 2.54 eV and dE/dP is −12.5 meV per GPa.", "The least direct gap changes by −48 meV when squeezed and by +47 meV when stretched, so its dE/d ln V is 2.38 eV and its dE/dP is −11.7 meV per GPa.", "The integral of the spin density's size, which is 0.51 μB per atom, changes by −0.57% when squeezed and by +0.55% when stretched, so d ln m/d ln V is 0.28.", "The remaining notes are on the crystal's structure and ground state.", "The crystal's relaxation began in space group C2/c with 16 atoms in the primitive cell, and didn't keep that symmetry.", "Against the structure on which the magnetic orders were first compared, the lowest one's relaxation strains the crystal by up to 1.0% and shifts atoms by up to 0.09 Å."]}, "run_times": {"this_property": ["r²SCAN+U relaxation in a fixed cell, 9 runs (32 atoms, 120 k-points, spin-polarised): from 1.7 min (2 steps) to 4.6 min (8 steps) on 16 vCPUs (AMD EPYC), summing to 31 min.", "r²SCAN+U single point with band energies, 3 runs (32 atoms, 120 k-points, bands at 81 k-points, spin-polarised): 80 s to 1.9 min each on 16 vCPUs (AMD EPYC), summing to 4.8 min.", "Together these used 9.6 vCPU-hours."]}}